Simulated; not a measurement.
{"series": "Guests put into the same voids of amorphous Ta₃₆Si₁₄N₅₀, in which only the guest changes", "guest": "Hf", "host": "amorphous Ta₃₆Si₁₄N₅₀", "what": "One extra Hf atom, put in turn into each cell's roomiest void and the roomiest that lies 4.5 Å or more from that, and the lowest way that was found out of the place in which it comes to rest. That can be the site of a host atom, which it has pushed away. These are single hops, often uphill or with neighbours moving too, and not a path across the film.", "method": "Plane-wave PAW DFT in our DFT code, in neutral cells at the host's own lattice, with a Gaussian smearing of 0.1 eV and no vibrational terms. r²SCAN relaxed the atoms to about 0.025 eV/Å, and ran climbing-image elastic bands to 0.06, at the one k-point (¼, ¼, ¼) and without the program's default test that a top has only one unstable direction. Its energies are single points with a search for lower electronic states, on a shifted 2×2×2 mesh, with a smooth cutoff centred on 510 eV, and are extrapolated to no smearing. PBEsol and RPBE have the same structures, scaled to the host's volume in that functional, with no relaxation or search of their own, so a very low barrier can come out negative. They start from r²SCAN's state, or for a foreign guest from V to Ni afresh, with a moment on it.", "search": "The learned potential PET-MAD-S 1.6 let the guest fall, up to six times, to any lower state that it found within 2 Å or behind a barrier under 0.3 eV. It then pulled it in up to 16 directions until it rested in a well 2 Å or more away, and relaxed up to six of those paths. r²SCAN ran up to four of the lowest. From r²SCAN's start, another learned potential then made bands to up to 32 points around the guest, and r²SCAN ran up to three of the lowest. Where r²SCAN met a lower start, both searches proposed again from there, for up to six rounds in all. r²SCAN's lowest band from the last start that moves the guest 1.8 Å or more is given, with any that ends in a well preferred.", "definitions": "The solution energy is the cell's with the guest, less the host's and that of an atom of the guest's element. Where the host relaxed to a lower state once the guest was taken out, that state is the reference (host_settled_by_eV). The barrier is the path's top over its start, and the top over the element is the sum of those two. Any settling of the glass along the path counts in its top and end. An element's reference is its crystal, relaxed in each functional: hexagonal close-packed Hf. A rate is (kT/h) exp(−barrier/kT), with that prefactor assumed, for a guest that is already at the start. It ignores the hop back, and so is no rate of diffusion. Neighbours lie within 0.45 Å of the sum of the two covalent radii. Charges and volumes are Bader's, and are null where the program warned of unstable basins at or beside the guest, and for Be, whose charges proved erratic. Moments are Hirshfeld's, and in a host that is otherwise no magnet a small one on the cell alone may be an artefact. atoms_near lists those within 3.6 Å of the guest, by their x, y and z from it in Å. band is at the one k-point, and gives each image's distance of the guest from its start in Å, and its energy in eV. Of the other bands, an unfinished one was usually stopped as too high, so its top is no saddle, and one to no well ends under 0.05 eV below its top. band's_warnings are the program's own codes. estimated_change_at_a_relaxed_volume_eV comes from the pressures and the bulk modulus, and isn't included in any value.", "lab_check": "This missed its check. It rests on three loose measurements of Cu's activation energy, with a mark of 25% on average. The last probably includes the energy of solution, and our mean top over the element is 58% under it. We found no value that we could use for amorphous Ta–N, Ta–Si–N, Ti–Si–N, W–N or a carbide. In 32 scored cases in metallic glasses the same barrier was on average 53% off, and too low in all. So these single hops' barriers and rates shouldn't be taken for those of long-range diffusion. No solution energy was checked.", "known_errors": "Sites differ, so in nitrides and carbides a case's mean solution energy has a standard error of about 0.24 eV (34% of its typical size), and its mean barrier one of 0.23 eV (18%). In other hosts those are 0.16 eV (26%) and 0.18 eV (16%). A missed path leaves a barrier too high, and a missed site leaves a solution energy too high and usually its barrier too low. A settling of the glass that no run exposed counts as binding, and leaves a solution energy too low. The later rounds of the search lowered the first round's top by over 0.1 eV in 161 of 791 voids. In 5% of hops the motion across the top is chiefly the host's, so the barrier of the guest's own step may differ. In 15 cases, a search twice as hard from another seed moved 90 solution energies by a mean of 0.24 eV (31% of their mean size): 22 down and 14 up by over 0.1 eV, and at worst by 2.0. It moved 88 barriers by a mean of 0.29 eV (22% of their mean size): 22 down and 24 up by over 0.1 eV, and at worst by 2.5. It moved those 15 cases' mean barriers by a mean of 0.16 eV (12% of their mean size). Going from the one k-point to the mesh moved 1309 barriers of voids and vacancies by a mean of 0.05 eV (5% of their mean size), and a 3×3×3 mesh then moved 16 voids' barriers by a mean of 0.02 eV (1% of their mean size). VASP's r²SCAN, on the same structures, differed from 23 barriers by a mean of 0.005 eV (0.5% of their mean size). The test of a top's order left 13 voids' barriers unchanged, 12 of them in metallic glasses. Three more, in trial cells of nitrides, gave no comparison, as the repeat found a lower start. No larger cell was tried.", "the_host": {"cells": "3 periodic cells with no surface, chosen from four or five for a low energy and no strong Bragg peak, though so small a cell can be partly ordered or demixed. Learned potentials quenched them from the melt (NEP89, under 1 GPa, at about 500 K/ps; PET-MAD-S 1.6 at about 200 K/ps), with springs to keep hot anions from pairing. The learned PET-MAD-S 1.6 annealed each briefly and kept whichever of 320 or more local disturbances, swaps of unlike atoms among them, lowered it, and r²SCAN relaxed it to about zero stress. Such a glass can still settle further, and a deposited film can be more porous, less pure or crystalline.", "atoms_in_a_cell": {"N": 56, "Si": 16, "Ta": 40}, "in_r²SCAN_without_spin": {"density_g_cm3": 10.23, "one_cell's_rough_bulk_modulus_GPa": 190, "states_at_the_Fermi_level_per_eV_and_atom": 0.2}}, "over_the_voids": {"solution_energy_eV": {"count": 6, "mean": {"r²SCAN": -2.09, "PBEsol": -2.28, "RPBE": -1.66}, "r²SCAN's_range": [-3.69, -1.12], "r²SCAN's_standard_error": 0.39, "methods'_agreement_beyond_0.05_eV": {"on_each_member's_sign": {"agree": 6, "disagree": 0}, "on_each_pair's_order": {"agree": 14, "disagree": 0, "too_close_to_tell": 1}}}, "barrier_eV": {"count": 6, "mean": {"PBEsol": 2.73, "RPBE": 2.55}, "r²SCAN's_range": [1.32], "r²SCAN's_standard_error": 0.41, "methods'_agreement_beyond_0.05_eV": {"on_each_member's_sign": {"agree": 6, "disagree": 0}, "on_each_pair's_order": {"agree": 15, "disagree": 0}}}, "top_over_the_element_eV": {"count": 6, "mean": {"PBEsol": 0.45, "RPBE": 0.88}, "r²SCAN's_standard_error": 0.56, "methods'_agreement_beyond_0.05_eV": {"on_each_member's_sign": {"agree": 4, "disagree": 1, "too_close_to_tell": 1}, "on_each_pair's_order": {"agree": 14, "disagree": 0, "too_close_to_tell": 1}}}}, "voids": [{"cell": 1, "solution_energy_eV": {"r²SCAN": -3.69, "PBEsol": -3.58, "RPBE": -3.0}, "barrier_eV": {"r²SCAN": 3.59, "PBEsol": 3.27, "RPBE": 3.12}, "top_over_the_element_eV": {"r²SCAN": -0.1, "PBEsol": -0.32, "RPBE": 0.12}, "end_over_start_eV": {"r²SCAN": 3.08, "PBEsol": 2.75, "RPBE": 2.58}, "log10_of_the_hop's_rate_per_s": {"100 °C": {"r²SCAN": -35.6, "PBEsol": -31.2, "RPBE": -29.3, "spread": 6.3}, "400 °C": {"r²SCAN": -13.7, "PBEsol": -11.3, "RPBE": -10.2, "spread": 3.5}}, "in_r²SCAN": {"start's_distance_from_the_void_Å": 0.6, "at_the_start": {"neighbours": {"N": {"count": 6, "shortest_Å": 2.11, "mean_Å": 2.26}, "Si": {"count": 1, "shortest_Å": 2.82, "mean_Å": 2.82}, "Ta": {"count": 7, "shortest_Å": 3.08, "mean_Å": 3.31}}, "charge_e": 2.34, "volume_Å³": 11.6, "moment_μB": 0.0}, "host_atoms_displaced_over_1_Å_at_the_start": {"N": 3, "Si": 3, "Ta": 1}, "rise_in_the_cell's_pressure_on_insertion_GPa": -0.01, "estimated_change_at_a_relaxed_volume_eV": {"solution_energy": 0.0, "barrier": -0.02}, "at_the_top": {"neighbours": {"N": {"count": 4, "shortest_Å": 2.06, "mean_Å": 2.12}, "Si": {"count": 1, "shortest_Å": 2.66, "mean_Å": 2.66}, "Ta": {"count": 6, "shortest_Å": 2.82, "mean_Å": 3.19}}, "charge_e": 2.22, "volume_Å³": 12.6, "moment_μB": 0.0, "atoms_near": "N 1.24 -1.51 -0.66; N -0.62 -0.13 -2.00; N -0.01 2.08 -0.55; N 0.54 -0.95 1.90; Si 0.67 -1.25 -2.25; Ta -1.39 2.16 1.15; N 2.51 1.41 0.50; Ta 0.49 1.44 -2.64; N -2.35 0.57 2.04; Ta 1.68 -2.48 1.02; Ta -0.84 -0.15 3.13; Ta 2.35 0.31 2.21; N -2.74 1.68 -0.45; N -2.09 -2.74 -0.24"}, "moving_most_across_the_top": "the guest", "at_the_end": {"neighbours": {"N": {"count": 5, "shortest_Å": 2.1, "mean_Å": 2.17}, "Si": {"count": 1, "shortest_Å": 2.71, "mean_Å": 2.71}, "Ta": {"count": 7, "shortest_Å": 2.92, "mean_Å": 3.13}}, "charge_e": 2.12, "volume_Å³": 12.0, "moment_μB": 0.0}, "jump_Å": 2.7, "neighbours_left_behind": 8, "other_atoms_that_moved_over_1_Å": ["Ta 2.3", "N 1.1"], "band": [[0.0, 0.0], [0.1, 0.26], [0.4, 0.21], [0.6, 1.37], [0.6, 1.85], [0.5, 1.14], [0.6, 1.36], [0.8, 1.5], [1.3, 2.66], [2.1, 3.61], [2.7, 3.11]], "other_bands'_tops_eV": ["3.26 (to no well)", "5.12 (unfinished)"], "moved_with_spin": false, "rise_in_the_cell's_pressure_from_start_to_top_GPa": 0.43}}, {"cell": 1, "barrier_eV": {"r²SCAN": 2.41, "PBEsol": 1.76, "RPBE": 2.2}, "end_over_start_eV": {"r²SCAN": 2.25, "PBEsol": 1.33, "RPBE": 2.16}, "log10_of_the_hop's_rate_per_s": {"100 °C": {"r²SCAN": -19.7, "PBEsol": -10.9, "RPBE": -16.8, "spread": 8.8}, "400 °C": {"r²SCAN": -4.9, "PBEsol": 0.0, "RPBE": -3.3, "spread": 4.9}}, "in_r²SCAN": {"start's_distance_from_the_void_Å": 1.1, "at_the_start": {"neighbours": {"N": {"count": 6, "shortest_Å": 2.03, "mean_Å": 2.27}, "Si": {"count": 2, "shortest_Å": 2.9, "mean_Å": 2.93}, "Ta": {"count": 8, "shortest_Å": 3.08, "mean_Å": 3.59}}, "charge_e": 2.42, "volume_Å³": 11.3, "moment_μB": 0.0, "atoms_near": "N 1.41 0.61 -1.33; N -2.01 -0.16 -0.61; N 1.25 -0.51 1.72; N 0.65 -2.03 -0.55; N -1.11 1.59 1.08; N -1.10 -1.47 2.22; Si -2.68 0.98 0.51; Si 0.93 2.33 -1.57; Ta 0.66 -2.61 1.49; Ta -0.04 -0.05 3.33; Si 2.50 0.52 2.26; Ta 0.14 -2.41 -2.43; N 2.59 1.89 1.25"}, "host_atoms_displaced_over_1_Å_at_the_start": {"Ta": 2}, "rise_in_the_cell's_pressure_on_insertion_GPa": 0.55, "estimated_change_at_a_relaxed_volume_eV": {"solution_energy": -0.02, "barrier": 0.01}, "at_the_top": {"neighbours": {"N": {"count": 6, "shortest_Å": 2.02, "mean_Å": 2.3}, "Si": {"count": 2, "shortest_Å": 2.73, "mean_Å": 2.92}, "Ta": {"count": 5, "shortest_Å": 2.8, "mean_Å": 3.28}}, "charge_e": 2.27, "volume_Å³": 11.7, "moment_μB": 0.0, "atoms_near": "N -1.69 0.08 1.11; N 1.91 0.62 0.52; N -1.27 -1.70 -0.72; N 0.88 -0.79 -1.99; N -0.81 1.27 -2.10; N 1.24 -2.03 1.04; Si 1.42 2.31 0.38; Ta 0.59 -2.60 -0.88; Ta 2.55 0.48 -1.53; Ta -2.95 -0.72 -0.25; Si 0.26 0.40 -3.08; Si -2.18 1.16 2.32; N -0.68 1.79 2.90; Si -2.16 2.16 -1.66; N -3.23 1.18 -0.79; N 3.13 -1.43 -0.82"}, "moving_most_across_the_top": "the guest", "at_the_end": {"neighbours": {"N": {"count": 5, "shortest_Å": 2.07, "mean_Å": 2.19}, "Si": {"count": 3, "shortest_Å": 2.65, "mean_Å": 2.99}, "Ta": {"count": 5, "shortest_Å": 2.87, "mean_Å": 3.19}}, "charge_e": 2.18, "volume_Å³": 11.6, "moment_μB": 0.0}, "jump_Å": 2.15, "neighbours_left_behind": 9, "other_atoms_that_moved_over_1_Å": [], "band": [[0.0, 0.0], [0.2, 0.64], [0.9, 1.59], [1.3, 1.5], [1.4, 1.85], [1.5, 1.95], [1.8, 2.62], [2.1, 2.58], [2.1, 2.46]], "other_bands'_tops_eV": ["2.63", "3.23", "3.30 (unfinished)"], "moved_with_spin": false, "rise_in_the_cell's_pressure_from_start_to_top_GPa": -0.2}}, {"cell": 2, "doubts": ["Some of these results are doubtful; see the notes after them."], "solution_energy_eV": {"r²SCAN": -1.66, "PBEsol": -2.0, "RPBE": -1.17}, "barrier_eV": {"r²SCAN": 1.32, "PBEsol": 1.55, "RPBE": 1.15}, "top_over_the_element_eV": {"r²SCAN": -0.34, "PBEsol": -0.45, "RPBE": -0.02}, "end_over_start_eV": {"r²SCAN": 0.94, "PBEsol": 0.91, "RPBE": 0.75}, "log10_of_the_hop's_rate_per_s": {"100 °C": {"r²SCAN": -5.0, "PBEsol": -8.0, "RPBE": -2.7, "spread": 5.3}, "400 °C": {"r²SCAN": 3.2, "PBEsol": 1.6, "RPBE": 4.5, "spread": 2.9}}, "host_settled_by_eV": {"r²SCAN": 0.51}, "in_r²SCAN": {"start's_distance_from_the_void_Å": 1.0, "at_the_start": {"neighbours": {"N": {"count": 6, "shortest_Å": 2.14, "mean_Å": 2.29}, "Si": {"count": 1, "shortest_Å": 2.83, "mean_Å": 2.83}, "Ta": {"count": 9, "shortest_Å": 3.04, "mean_Å": 3.3}}, "charge_e": 2.12, "volume_Å³": 12.1, "moment_μB": 0.0}, "host_atoms_displaced_over_1_Å_at_the_start": {"Si": 1}, "rise_in_the_cell's_pressure_on_insertion_GPa": 0.62, "estimated_change_at_a_relaxed_volume_eV": {"solution_energy": 0.0, "barrier": -0.05}, "at_the_top": {"neighbours": {"N": {"count": 5, "shortest_Å": 2.07, "mean_Å": 2.35}, "Si": {"count": 2, "shortest_Å": 2.51, "mean_Å": 2.64}, "Ta": {"count": 7, "shortest_Å": 2.86, "mean_Å": 3.22}}, "charge_e": 1.86, "volume_Å³": 13.0, "moment_μB": 0.0}, "moving_most_across_the_top": "N, 6.2 Å from the guest", "at_the_end": {"neighbours": {"N": {"count": 4, "shortest_Å": 2.1, "mean_Å": 2.24}, "Si": {"count": 2, "shortest_Å": 2.48, "mean_Å": 2.64}, "Ta": {"count": 7, "shortest_Å": 2.79, "mean_Å": 3.22}}, "charge_e": null, "moment_μB": 0.0}, "jump_Å": 2.09, "neighbours_left_behind": 9, "other_atoms_that_moved_over_1_Å": [], "band": [[0.0, 0.0], [0.2, 0.14], [0.4, 0.08], [1.2, 1.1], [1.8, 1.27], [1.8, 1.28], [2.1, 0.96]], "band's_warnings": ["neb_end_point"], "other_bands'_tops_eV": ["2.50 (unfinished)", "4.30 (unfinished)", "4.41 (unfinished)"], "moved_with_spin": false, "rise_in_the_cell's_pressure_from_start_to_top_GPa": 1.29}, "notes_on_the_results": {"doubts": ["The host settled by 0.5 eV around this guest, so its cell is no longer quite the one that other guests met."]}}, {"cell": 2, "doubts": ["Some of these results are doubtful; see the notes after them."], "solution_energy_eV": {"r²SCAN": -1.45, "PBEsol": -1.77, "RPBE": -0.99}, "barrier_eV": {"PBEsol": 3.09, "RPBE": 2.74}, "top_over_the_element_eV": {"r²SCAN": 1.65, "PBEsol": 1.32, "RPBE": 1.75}, "end_over_start_eV": {"PBEsol": 2.65, "RPBE": 2.42}, "log10_of_the_hop's_rate_per_s": {"100 °C": {"r²SCAN": -29.0, "PBEsol": -28.8, "RPBE": -24.2, "spread": 4.8}, "400 °C": {"r²SCAN": -10.1, "PBEsol": -10.0, "RPBE": -7.4, "spread": 2.7}}, "host_settled_by_eV": {"r²SCAN": 1.14}, "in_r²SCAN": {"start's_distance_from_the_void_Å": 0.4, "at_the_start": {"neighbours": {"N": {"count": 6, "shortest_Å": 2.13, "mean_Å": 2.27}, "Si": {"count": 2, "shortest_Å": 2.93, "mean_Å": 3.11}, "Ta": {"count": 7, "shortest_Å": 2.83, "mean_Å": 3.13}}, "charge_e": 2.04, "volume_Å³": 11.5, "moment_μB": 0.0, "atoms_near": "N 1.10 -1.65 0.77; N -1.22 -1.68 -0.78; N 0.83 -0.65 -2.00; N 0.36 0.37 2.23; N 1.44 1.79 0.47; N -1.12 1.93 -0.79; Ta 2.41 0.12 1.46; Si -0.71 -1.23 -2.57; Ta -0.55 -2.94 0.71; Ta -2.97 -0.79 -0.42; Ta -1.70 0.14 2.60; N -1.69 -1.82 1.93; Ta 2.23 -2.01 -0.94; Ta 0.91 2.78 -1.28; N -2.05 -0.02 -2.51; Si -2.41 2.21 0.35; Si -1.61 1.61 -2.42; N -1.73 2.17 1.94; Ta 0.33 2.65 2.16; Si 3.21 0.46 -1.19"}, "host_atoms_displaced_over_1_Å_at_the_start": {"N": 2}, "rise_in_the_cell's_pressure_on_insertion_GPa": 0.79, "estimated_change_at_a_relaxed_volume_eV": {"solution_energy": 0.0, "barrier": -0.08}, "at_the_top": {"neighbours": {"N": {"count": 4, "shortest_Å": 2.04, "mean_Å": 2.15}, "Si": {"count": 2, "shortest_Å": 3.26, "mean_Å": 3.27}, "Ta": {"count": 7, "shortest_Å": 2.83, "mean_Å": 3.08}}, "charge_e": 1.92, "volume_Å³": 13.1, "moment_μB": 0.0}, "moving_most_across_the_top": "the guest", "at_the_end": {"neighbours": {"N": {"count": 6, "shortest_Å": 2.07, "mean_Å": 2.22}, "Si": {"count": 1, "shortest_Å": 3.0, "mean_Å": 3.0}, "Ta": {"count": 8, "shortest_Å": 2.82, "mean_Å": 3.14}}, "charge_e": 2.17, "volume_Å³": 11.1, "moment_μB": 0.0}, "jump_Å": 2.1, "neighbours_left_behind": 7, "other_atoms_that_moved_over_1_Å": ["Ta 1.9", "N 1.3", "N 1.1", "N 1.1"], "band": [[0.0, 0.0], [0.0, 0.13], [0.1, 0.5], [0.2, 1.42], [0.2, 1.84], [0.3, 2.05], [0.7, 2.88], [1.2, 3.09], [1.5, 3.3], [1.9, 3.02], [2.1, 2.86]], "other_bands'_tops_eV": ["3.37", "3.79", "4.47 (unfinished)", "5.62 (unfinished)"], "moved_with_spin": false, "rise_in_the_cell's_pressure_from_start_to_top_GPa": 1.51}, "notes_on_the_results": {"doubts": ["The host settled by 1.1 eV around this guest, so its cell is no longer quite the one that other guests met."]}}, {"cell": 3, "solution_energy_eV": {"r²SCAN": -1.83, "PBEsol": -2.05, "RPBE": -1.81}, "barrier_eV": {"r²SCAN": 2.65, "RPBE": 2.4}, "top_over_the_element_eV": {"r²SCAN": 0.82, "PBEsol": 0.74, "RPBE": 0.58}, "end_over_start_eV": {"r²SCAN": 2.42, "PBEsol": 2.62, "RPBE": 2.15}, "log10_of_the_hop's_rate_per_s": {"100 °C": {"r²SCAN": -22.8, "PBEsol": -24.8, "RPBE": -19.5, "spread": 5.3}, "400 °C": {"r²SCAN": -6.7, "PBEsol": -7.8, "RPBE": -4.8, "spread": 3.0}}, "in_r²SCAN": {"start's_distance_from_the_void_Å": 0.6, "at_the_start": {"neighbours": {"N": {"count": 6, "shortest_Å": 2.18, "mean_Å": 2.32}, "Si": {"count": 2, "shortest_Å": 2.99, "mean_Å": 3.01}, "Ta": {"count": 8, "shortest_Å": 2.96, "mean_Å": 3.33}}, "charge_e": 2.15, "volume_Å³": 11.9, "moment_μB": 0.0, "atoms_near": "N 0.25 2.17 -0.02; N -0.87 0.43 -1.96; N 1.82 -0.24 -1.30; N -0.36 0.48 2.20; N 0.83 -1.97 1.08; N -0.92 -2.22 -1.11; Ta 2.62 -1.37 0.17; Si -1.66 -0.81 2.35; Si -0.40 -2.98 0.36; Ta -2.48 -0.83 -1.66; Ta -1.73 2.51 -0.96; Ta 1.03 0.03 -3.07; Ta -0.56 2.58 1.97; Si -3.24 0.68 0.20; Ta 1.62 0.78 2.99; Ta 2.14 2.78 0.74"}, "host_atoms_displaced_over_1_Å_at_the_start": {"N": 6, "Ta": 2}, "rise_in_the_cell's_pressure_on_insertion_GPa": 2.95, "estimated_change_at_a_relaxed_volume_eV": {"solution_energy": -0.22, "barrier": -0.2}, "at_the_top": {"neighbours": {"N": {"count": 3, "shortest_Å": 2.06, "mean_Å": 2.26}, "Si": {"count": 3, "shortest_Å": 2.64, "mean_Å": 2.68}, "Ta": {"count": 7, "shortest_Å": 2.85, "mean_Å": 3.44}}, "charge_e": 1.8, "volume_Å³": 14.3, "moment_μB": 0.0, "atoms_near": "N 0.86 1.06 1.54; N 1.86 -1.38 0.42; N 0.18 -1.63 -1.72; Si 0.75 -2.51 -0.32; Si -2.23 1.29 -0.78; Si -0.46 0.19 2.67; Ta -1.14 -0.08 -2.61; N 0.43 1.01 -2.87; Ta -1.20 -2.80 1.23; N 1.40 2.90 -0.77; Si 1.89 -1.81 2.19; N -2.87 -1.73 0.68; Ta 0.62 3.17 1.15; Ta -2.54 1.67 1.72; Ta -0.55 3.10 -1.66"}, "moving_most_across_the_top": "the guest", "at_the_end": {"neighbours": {"N": {"count": 3, "shortest_Å": 2.24, "mean_Å": 2.32}, "Si": {"count": 3, "shortest_Å": 2.59, "mean_Å": 2.63}, "Ta": {"count": 6, "shortest_Å": 2.85, "mean_Å": 3.23}}, "charge_e": 1.7, "volume_Å³": 13.6, "moment_μB": 0.0}, "jump_Å": 2.32, "neighbours_left_behind": 10, "other_atoms_that_moved_over_1_Å": ["Si 1.3", "Ta 1.0"], "band": [[0.0, 0.0], [0.1, 0.14], [0.1, 0.37], [0.1, 1.05], [0.8, 2.17], [1.5, 2.77], [2.0, 2.67], [2.3, 2.56]], "other_bands'_tops_eV": ["2.77", "3.55", "3.11 (unfinished)", "3.63 (unfinished)"], "moved_with_spin": false, "rise_in_the_cell's_pressure_from_start_to_top_GPa": 1.17}}, {"cell": 3, "solution_energy_eV": {"r²SCAN": -1.12, "PBEsol": -1.47, "RPBE": -0.72}, "barrier_eV": {"PBEsol": 3.94, "RPBE": 3.67}, "top_over_the_element_eV": {"PBEsol": 2.46, "RPBE": 2.95}, "end_over_start_eV": {"PBEsol": 2.45, "RPBE": 2.3}, "log10_of_the_hop's_rate_per_s": {"100 °C": {"r²SCAN": -44.1, "PBEsol": -40.3, "RPBE": -36.7, "spread": 7.4}, "400 °C": {"r²SCAN": -18.4, "PBEsol": -16.3, "RPBE": -14.3, "spread": 4.1}}, "in_r²SCAN": {"start's_distance_from_the_void_Å": 0.9, "at_the_start": {"neighbours": {"N": {"count": 5, "shortest_Å": 1.98, "mean_Å": 2.19}, "Si": {"count": 4, "shortest_Å": 2.86, "mean_Å": 3.06}, "Ta": {"count": 6, "shortest_Å": 3.18, "mean_Å": 3.41}}, "charge_e": 2.29, "volume_Å³": 11.7, "moment_μB": 0.0, "atoms_near": "N -0.70 -0.65 1.73; N -1.54 -0.37 -1.33; N 1.93 -0.48 1.09; N 0.86 -1.65 -1.31; N 0.89 2.06 0.66; Si 2.02 1.17 1.65; Si -0.67 2.93 -0.28; N 2.73 0.65 -1.20; Si 2.23 -0.75 -2.04; Ta -0.60 -1.26 -2.86; Ta -1.67 1.61 -2.18; Si -2.04 -0.05 2.54; Ta 1.12 -1.04 2.98; Ta 1.73 -2.90 0.21; Ta 1.89 2.64 -1.20; N 1.13 1.16 3.12"}, "host_atoms_displaced_over_1_Å_at_the_start": {"N": 1, "Ta": 1}, "rise_in_the_cell's_pressure_on_insertion_GPa": 0.79, "estimated_change_at_a_relaxed_volume_eV": {"solution_energy": -0.02, "barrier": -0.17}, "at_the_top": {"neighbours": {"N": {"count": 4, "shortest_Å": 2.02, "mean_Å": 2.17}, "Si": {"count": 3, "shortest_Å": 2.68, "mean_Å": 2.85}, "Ta": {"count": 6, "shortest_Å": 2.88, "mean_Å": 3.52}}, "charge_e": 2.15, "volume_Å³": 12.7, "moment_μB": 0.0, "atoms_near": "N 0.42 -0.99 -1.72; N 1.03 -1.20 1.41; N -1.50 -0.05 1.57; N -1.63 0.57 -1.62; Si -0.19 -0.83 2.54; Si 1.46 2.27 -0.69; Ta 0.32 1.03 -2.67; N -1.41 -2.57 0.67; Si -2.53 -1.38 1.11; Ta -1.59 -1.33 -2.52; N 2.93 1.46 0.24; N 0.24 0.80 3.27; Ta 1.84 2.14 2.07"}, "moving_most_across_the_top": "Ta, 3.9 Å from the guest", "at_the_end": {"neighbours": {"N": {"count": 5, "shortest_Å": 2.14, "mean_Å": 2.25}, "Si": {"count": 1, "shortest_Å": 2.77, "mean_Å": 2.77}, "Ta": {"count": 7, "shortest_Å": 2.9, "mean_Å": 3.21}}, "charge_e": 2.09, "volume_Å³": 11.9, "moment_μB": 0.0}, "jump_Å": 4.05, "neighbours_left_behind": 13, "other_atoms_that_moved_over_1_Å": ["Ta 2.7"], "band": [[0.0, 0.0], [0.7, 1.26], [1.7, 1.84], [1.7, 0.72], [1.9, 1.59], [1.9, 2.29], [2.1, 4.2], [2.7, 3.81], [3.8, 3.74], [4.1, 2.83], [4.0, 2.81]], "other_bands'_tops_eV": ["5.19 (unfinished)", "5.65 (unfinished)"], "moved_with_spin": false, "rise_in_the_cell's_pressure_from_start_to_top_GPa": 1.93}}], "run_times": ["a search for paths on the learned potential PET-MAD-S 1.6 (113 atoms): 7,229 s on 16 vCPUs (AMD EPYC).", "r²SCAN relaxations and elastic bands in our DFT code, for a guest in a void, 6 runs (113 atoms): 1,366 to 3,506 s each on 16 vCPUs (AMD EPYC 9755, Intel Xeon 6975P-C).", "searches for saddles and their ends with a learned potential, and not DFT, 7 runs (113 atoms): 50 to 125 s each on one shared H100.", "r²SCAN relaxations and elastic bands in our DFT code, for a guest in a void, 8 runs (113 atoms): 26 to 175 s each on one H100.", "searches for lower electronic states, and single points in r²SCAN, PBEsol and RPBE, in our DFT code, 9 runs (112 to 113 atoms): 43 to 155 s each on one H100.", "a search for paths on the learned potential PET-MAD-S 1.6, 2 runs (113 atoms): 1,053 to 1,556 s each on 4 vCPUs (AMD EPYC, Intel Xeon).", "r²SCAN relaxation of an element's crystal in our DFT code (2 atoms): 15 s on 8 vCPUs (AMD EPYC).", "PBEsol relaxation of an element's crystal in our DFT code (2 atoms): 10 s on 8 vCPUs (AMD EPYC).", "RPBE relaxation of an element's crystal in our DFT code (2 atoms): 11 s on 8 vCPUs (AMD EPYC).", "searches for lower electronic states, and single points in r²SCAN, PBEsol and RPBE, in our DFT code, 2 runs (112 atoms): 42 to 57 s each on one H200."]}